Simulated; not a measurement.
{"formula": "K2CuZnF6", "space_group": "P4/mmm", "property": "band gap", "method": {"name": "HSE06, without phonons or spin–orbit coupling", "program": "dft", "known_error": "In our tests on 44 magnetic insulators of 3d metals, HSE06 missed the measured gap, mostly an edge of absorption, by 0.7 eV on average, and was usually too wide."}, "notes": ["Whether the gap is direct is judged in the zone of the magnetic cell, which is twice as large as the crystal's primitive cell and folds its bands.", "The remaining notes are on the crystal's structure and ground state.", "Without a U, r²SCAN can turn an insulating oxide or halide with moments into a metal.", "r²SCAN can give a metal moments that are too large, or that the real one lacks, and can choose the wrong order."], "caution": "The crystal's structure or ground state is in some doubt; see the notes after the results.", "values": {"band_gap_eV": 2.42, "gap_type": "indirect", "least_direct_gap_eV": 3.24, "sizes_of_the_largest_moments_within_atomic_spheres_μB": {"Cu": 0.85}}, "structure": {"cell": {"a": 4.045, "c": 7.992}, "sites": [["K", "2g", 0, 0, 0.2454], ["Cu", "1c", 0.5, 0.5, 0], ["Zn", "1d", 0.5, 0.5, 0.5], ["F", "2e", 0, 0.5, 0.5], ["F", "2f", 0, 0.5, 0], ["F", "2h", 0.5, 0.5, 0.2468]], "relaxed_in": "r²SCAN", "starting_structure": "a calculated one, made by putting other elements into a structure from the Materials Project or the Crystallography Open Database and relaxing it with the learned potential PET-OMat"}, "ground_state": {"method": "r²SCAN", "program": "dft", "energy_above_hull_meV_per_atom": 15, "band_gap_eV": 0.0, "magnetic_order": "antiferromagnetic", "kind_of_order_is_decided_in_this_method": false}, "notes_on_the_results": {"notes": ["The structure was relaxed as a metal's, since r²SCAN leaves it no gap.", "The remaining notes are on the crystal's structure and ground state.", "The magnetic order is undecided, since the lowest states are too close to rank with confidence.", "The Cu ions lie on a symmetry axis and, by a rough count from the net moment, may have their d level partly filled, and no run started from a Jahn–Teller distortion that alternates from ion to ion. So r²SCAN could have missed a gap that needs such a distortion, or an order of the orbitals or charges."]}, "run_times": {"this_property": ["HSE06 single point with band energies (20 atoms, 98 k-points, bands at 3 k-points, spin-polarised): 90 s on 16 vCPUs (Intel Xeon Platinum 8488C)."]}}